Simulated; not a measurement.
{"material": "5 layers of WSe₂, stacked as AbA CaC AbA BaB AcA", "series": ["5 layers of WSe₂: the stacking changes"], "method": "Plane-wave PAW DFT in VASP, with static nuclei and a dipole correction, for a free-standing stack. It's relaxed in r²SCAN+rVV10 at 380 eV and 12×12 k-points, and again in each of rev-vdW-DF2, optB86b-vdW and LDA, on that method's own lattice. The lattice is the lone layer's. HSE06-D3(BJ) gives single points on the r²SCAN+rVV10 structures, at 350 eV and 6×6 k-points. Levels are generalised Kohn–Sham ones, on the mesh and the lines of symmetry, or for HSE06 on its mesh and at the main method's edges and valleys. Spin–orbit coupling is left out unless it's named, and starts with spin were tried in r²SCAN+rVV10. Each layer's type of structure is assumed, and it may never have been made in that form. The stacking is chosen, and keeps its threefold symmetry. It needn't be the lowest. The FFT grids are set by hand, so that compared runs share them, and VASP warns wherever one is under its accurate size.", "definitions": "A stacking's letters are its planes' sites from the bottom, with capitals for the anions and a space between layers. Two layers are parallel if the sites run the same way from the first plane of each to its second. The binding energy is against the layers alone on the same lattice, per area of one interface, and a spacing is between the facing planes of atoms. The potential's step is the electrostatic potential in the vacuum above less that below, and so is positive where the dipole points up. An electron's vacuum level is that much higher below than above. The polarisation is the dipole per area, which is ε₀ times the step. The moved electrons are those that cross the middle of a gap as the layers are put together.", "known_errors": ["Against measurements, r²SCAN+rVV10's mean absolute error, as a share of their mean, is 16% for the steps of BN's and four dichalcogenides' parallel stacks of 2 to 6 layers (chiefly Wang et al., arXiv:2108.07659, and Cao et al., arXiv:2407.20303; 14 values, mostly too low; 18% in changes between like cases, with 13 of 16 the right way; mark met); 0.3% for hexagonal layers' lattice constants, against their bulk crystals' (11 values, mostly too high; 2.2% in changes between like cases, with 53 of 53 the right way; mark met); 1.6% for the distances between layers' middles, against their bulk crystals' (13 values, mostly too high; 3.4% in changes between like cases, with 67 of 67 the right way; mark met). The marks are our own, and were set beforehand.", "r²SCAN+rVV10's steps are 10% off measured ones in bilayers and 20% in thicker stacks, for BN and dichalcogenides. It puts MoS₂'s above those of WS₂, MoSe₂ and WSe₂, where the one study of all four puts it lowest.", "The LDA has no long-range dispersion. Its binding energies in an early sample of bilayers differ from r²SCAN+rVV10's by 34% (144 cases, mostly below, and 50% at worst).", "Band edges and gaps weren't checked against measurements. These methods' gaps, HSE06's included, are usually under a free layer's quasiparticle gap."], "layers": [{"layer": "WSe₂", "structure": "trigonal prismatic (H)", "r²SCAN+rVV10": {"own_lattice_constant_A": 3.303, "strain_percent": 0.0, "size_of_its_own_step_V": 0.0}}], "each_layer_against_the_one_below": ["parallel", "parallel", "antiparallel", "parallel"], "lattice_constant_A": {"r²SCAN+rVV10": 3.303, "rev-vdW-DF2": 3.299, "optB86b-vdW": 3.297, "LDA": 3.252}, "binding_energy_meV_per_A2": {"r²SCAN+rVV10": 22.04, "LDA": 12.68}, "spacings_from_the_bottom_A": {"r²SCAN+rVV10": [3.279, 3.271, 3.258, 3.279], "rev-vdW-DF2": [3.187, 3.187, 3.178, 3.187], "optB86b-vdW": [3.199, 3.199, 3.188, 3.199], "LDA": [3.082, 3.09, 3.071, 3.082]}, "potential's_step_mV": {"r²SCAN+rVV10": -48.6, "rev-vdW-DF2": -53.2, "optB86b-vdW": -50.8, "LDA": -65.4, "HSE06-D3(BJ)": -45.9}, "methods_agree_on_its_sign": "yes", "polarisation_pC_per_m": {"r²SCAN+rVV10": -0.43, "rev-vdW-DF2": -0.471, "optB86b-vdW": -0.45, "LDA": -0.579, "HSE06-D3(BJ)": -0.406}, "rise_of_the_mean_potential_at_the_atoms_from_each_layer_to_the_next_mV": {"r²SCAN+rVV10": [53.5, -47.0, -1.4, -53.8], "rev-vdW-DF2": [60.6, -51.1, -1.6, -61.1], "rev-vdW-DF2 with spin–orbit coupling": [59.6, -50.5, -1.9, -60.0], "optB86b-vdW": [57.2, -48.6, -1.7, -57.7], "LDA": [75.9, -62.2, -2.1, -76.9], "HSE06": [51.0, -44.3, -1.1, -51.4]}, "electrons_moved_up_across_each_gap_1e12_per_cm2": {"r²SCAN+rVV10": [-1.51, 1.46, -0.03, 1.49]}, "gap_eV": {"r²SCAN+rVV10": 1.237, "rev-vdW-DF2": 1.048, "rev-vdW-DF2 with spin–orbit coupling": 0.907, "optB86b-vdW": 1.073, "LDA": 0.961, "HSE06": 1.63}, "valence_and_conduction_edges_against_the_vacuum_above_eV": {"r²SCAN+rVV10": [-5.121, -3.885], "rev-vdW-DF2": [-5.149, -4.102], "rev-vdW-DF2 with spin–orbit coupling": [-5.085, -4.178], "optB86b-vdW": [-5.109, -4.036], "LDA": [-5.14, -4.18], "HSE06": [-5.293, -3.663]}, "their_places": {"r²SCAN+rVV10": ["Γ, with 3%, 17%, 36%, 34% and 10% on the layers from the bottom", "0.53 of the way from Γ to K, with 9%, 30%, 32%, 23% and 5% on the layers from the bottom"], "rev-vdW-DF2 with spin–orbit coupling": ["K, with 0%, 0%, 0%, 1% and 99% on the layers from the bottom", "0.56 of the way from Γ to K, with 16%, 45%, 31%, 8% and 1% on the layers from the bottom"], "HSE06": ["Γ, with 3%, 18%, 37%, 33% and 9% on the layers from the bottom", "0.53 of the way from Γ to K, with 9%, 29%, 33%, 23% and 6% on the layers from the bottom"]}, "r²SCAN+rVV10_structure": {"cell_A": [[2.8606, -1.6516, 0.0], [2.8606, 1.6516, 0.0], [0.0, 0.0, 44.0]], "fractional_positions": {"Se": "0.0000 0.0000 0.1617; 0.0000 0.0000 0.2375; 0.6667 0.6667 0.3121; 0.6667 0.6667 0.3879; 0.0000 0.0000 0.4622; 0.0000 0.0000 0.5380; 0.3333 0.3333 0.6121; 0.3333 0.3333 0.6879; 0.0000 0.0000 0.7624; 0.0000 0.0000 0.8382", "W": "0.3333 0.3333 0.1996; 0.0000 0.0000 0.3500; 0.3333 0.3333 0.5001; 0.0000 0.0000 0.6500; 0.6667 0.6667 0.8003"}}, "run_times": ["r²SCAN+rVV10 relaxation in VASP, 3 runs (3 atoms): 64 to 112 s each on 8 vCPUs (AMD EPYC).", "r²SCAN+rVV10 relaxation in VASP (15 atoms): 636 s on 16 vCPUs (AMD EPYC).", "r²SCAN+rVV10 single point and bands in VASP (15 atoms): 574 s on 32 vCPUs (AMD EPYC).", "rev-vdW-DF2 relaxation in VASP, 2 runs (3 atoms): 71 to 74 s each on 8 vCPUs (AMD EPYC).", "rev-vdW-DF2 relaxation in VASP (15 atoms): 352 s on 16 vCPUs (Intel Xeon).", "rev-vdW-DF2 single point and bands in VASP (15 atoms): 183 s on 16 vCPUs (AMD EPYC).", "rev-vdW-DF2 single point and bands with spin–orbit coupling in VASP (15 atoms): 844 s on 32 vCPUs (AMD EPYC).", "optB86b-vdW relaxation in VASP, 2 runs (3 atoms): 71 to 81 s each on 8 vCPUs (AMD EPYC, Intel Xeon).", "optB86b-vdW relaxation in VASP (15 atoms): 333 s on 16 vCPUs (AMD EPYC).", "optB86b-vdW single point and bands in VASP (15 atoms): 221 s on 16 vCPUs (AMD EPYC).", "LDA relaxation in VASP, 2 runs (3 atoms): 26 to 29 s each on 8 vCPUs (AMD EPYC).", "LDA relaxation in VASP (15 atoms): 423 s on 16 vCPUs (AMD EPYC).", "LDA single point and bands in VASP (15 atoms): 157 s on 16 vCPUs (Intel Xeon).", "r²SCAN+rVV10 single points with spin in VASP (15 atoms): 1,251 s on 16 vCPUs (AMD EPYC).", "r²SCAN+rVV10 single points of the layers, together and alone, in VASP (15 atoms): 519 s on 16 vCPUs (AMD EPYC).", "HSE06-D3(BJ) single point in VASP (15 atoms): 1,160 s on 32 vCPUs (AMD EPYC)."]}